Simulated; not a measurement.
{"formula": "RbGa3(SeO3)2F6", "space_group": "P6_3mc", "property": "electronic permittivity and Born charges", "method": {"name": "HSE06 perturbation theory, with the ions held, on the structure from r²SCAN", "program": "dft", "known_error": "In our tests of HSE06 on 19 crystals without moments, the electronic permittivity was typically 2% from the measured one, and at worst 35% too low."}, "notes": ["The indices and the reflectance, at normal incidence, hold well below the gap and above the vibrations, and the polarisability is by Clausius and Mossotti's relation. A single permittivity is a mean over directions, and the single index and the reflectance follow from the mean electronic permittivity. The principal indices are listed lowest first, and the birefringence is their spread.", "Tensors have x along a and y in the plane of a and b, and a Born tensor is that of the atom at its site's listed position, with a row for each direction of the field. An element's sites are numbered in the structure's order.", "The structure's stability wasn't tested in HSE06.", "The remaining notes are on the crystal's structure and ground state.", "The gap in r²SCAN is typically 20 to 30% too narrow, by our tests."], "values": {"electronic_permittivity": 2.49, "refractive_index": 1.58, "principal_refractive_indices": [1.54, 1.599, 1.599], "birefringence": 0.059, "reflectance_below_the_gap": 0.05, "electronic_polarisability_Å3_per_formula_unit": 20.8, "electronic_permittivity_tensor": [[2.56, 0, 0], [0, 2.56, 0], [0, 0, 2.37]], "born_charges_e": [{"site": "Rb", "mean": 1.3, "tensor": [[1.35, 0, 0], [0, 1.35, 0], [0, 0, 1.2]]}, {"site": "Ga", "mean": 3.21, "tensor": [[3.46, -0.36, 0.8], [-0.36, 3.05, -0.46], [0.11, -0.06, 3.13]]}, {"site": "Se1", "mean": 2.86, "tensor": [[3.25, 0, 0], [0, 3.25, 0], [0, 0, 2.09]]}, {"site": "Se2", "mean": 2.53, "tensor": [[3.06, 0, 0], [0, 3.06, 0], [0, 0, 1.47]]}, {"site": "O1", "mean": -1.54, "tensor": [[-1.88, 0.58, -0.93], [0.58, -1.21, 0.54], [-0.3, 0.17, -1.53]]}, {"site": "O2", "mean": -1.52, "tensor": [[-1.96, 0.64, -0.91], [0.64, -1.22, 0.52], [-0.18, 0.1, -1.36]]}, {"site": "F1", "mean": -1.2, "tensor": [[-1.07, -0.46, -0.15], [-0.46, -1.59, 0.09], [-0.1, 0.06, -0.94]]}, {"site": "F2", "mean": -1.18, "tensor": [[-1.05, -0.5, 0.14], [-0.5, -1.63, -0.08], [0.09, -0.05, -0.88]]}]}, "structure": {"cell": {"a": 7.181, "c": 11.737}, "sites": [["Rb", "2b", "1/3", "2/3", 0.0051], ["Ga", "6c", 0.1662, 0.8338, 0.305], ["Se", "2a", 0, 0, 0.0891], ["Se", "2b", "1/3", "2/3", 0.5224], ["O", "6c", 0.1244, 0.8756, 0.1507], ["O", "6c", 0.2092, 0.7908, 0.4615], ["F", "6c", 0.1283, 0.8717, 0.8457], ["F", "6c", 0.46, 0.54, 0.2679]], "relaxed_in": "r²SCAN", "starting_structure": "a measured one from the Crystallography Open Database"}, "ground_state": {"method": "r²SCAN", "program": "dft", "energy_above_hull_meV_per_atom": 0, "magnetic_order": "none"}, "run_times": {"this_property": ["HSE06 single point (36 atoms, 2×2×2 k-mesh): 33 s on 16 vCPUs (Intel Xeon).", "HSE06 DFPT permittivity and Born charges with their ground state (36 atoms, 2×2×2 k-mesh, further k-points of its own for the field's response): 82 s on 32 vCPUs (Intel Xeon).", "Together these used 53 vCPU-minutes."]}}